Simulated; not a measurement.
{"formula": "BiInIrO6", "space_group": "P-31c", "property": "relaxed structure and formation energy", "method": {"name": "r²SCAN", "program": "dft", "known_error": "On oxides and halides in our tests, it missed measured formation enthalpies by 0.07 eV per atom and volumes by 1% on average. Its competing phases and elements may have used any of our builds. Put on one zero, their energies agreed within 0.13 meV per atom in nine of ten, but about one magnetic run in fifty ended in another state."}, "notes": ["A learned potential took the relaxation's first steps, and DFT finished it. No distortion of lower symmetry was looked for, except any that an order of spins or orbitals brings, so the crystal may be unstable against one.", "The values with spin–orbit coupling rest on a further run, with no atom moved and the spins started along c. All the others leave it out. In our tests on four compounds of Pb, formation energies lay 0.12 eV per atom below measured enthalpies on average without the coupling, and 0.03 below with it.", "The hull is built from a list of measured and predicted phases of these elements, in the same method. Most of those were relaxed by a learned potential and then loosely by DFT, which in a few left the potential's cell as it was.", "In our tests the cohesive energies of 22 transition metals missed by 0.4 eV per atom on average, and a compound carries its elements' errors in proportion.", "Without spin–orbit coupling, which lowers free atoms of Tl, Pb, Bi and Po, the cohesive energy is too high.", "Our list of phases has no other structure of this formula, so none was compared.", "Without a U, r²SCAN can turn an insulating oxide or halide with moments into a metal.", "The magnetic orders were compared without spin–orbit coupling, which is strong on Ir, and can change which is lowest.", "r²SCAN can give a metal moments that are too large, or that the real one lacks, and can choose the wrong order."], "caution": "Some of these results are doubtful; see the notes after them.", "values": {"formation_energy_eV_per_atom": -1.151, "energy_above_hull_meV_per_atom": 60, "cohesive_energy_eV_per_atom": 4.36, "band_gap_eV": 0.0, "states_at_fermi_level_per_eV_per_atom": 0.04, "unenhanced_sommerfeld_coefficient_mJ_per_K2_per_mol_of_atoms": 0.1, "density_g_per_cm3": 8.43, "volume_Å3_per_atom": 13.39, "magnetic_order": "antiferromagnetic", "kind_of_order_is_decided_in_this_method": true, "net_moment_μB_per_formula_unit": 0.0, "formation_energy_with_spin_orbit_eV_per_atom": -1.104, "band_gap_with_spin_orbit_eV": 0.0, "states_at_fermi_level_with_spin_orbit_per_eV_per_atom": 0.1, "dimensions_of_bonding": 3, "is_polar": false, "nearest_neighbours_Å": {"Ir–O": 1.93, "In–O": 2.15, "Bi–O": 2.35}, "neighbours": {"Bi": "6 O at 2.35 Å [BiO₆ octahedron]", "In": "6 O at 2.15 Å [InO₆ octahedron, angles 75 to 97°]", "Ir": "6 O at 1.93 Å [IrO₆ octahedron, angles 86 to 92°]", "O": "1 Ir at 1.93 Å, 1 In at 2.15 Å and 1 Bi at 2.35 Å"}, "shortest_distances_of_other_pairs_Å": {"In–Ir": 3.13, "Bi–In": 3.92, "Bi–Ir": 3.92}, "lowest_mixture_of_other_formulas": [{"formula": "Bi3Ir3O11", "space_group": "Pn-3", "share_of_atoms": 0.63, "formation_energy_eV_per_atom": -1.102, "structure_is_from": "the Materials Project"}, {"formula": "In2O3", "space_group": "Ia-3", "share_of_atoms": 0.278, "formation_energy_eV_per_atom": -1.851, "structure_is_from": "the Materials Project"}, {"formula": "O2", "space_group": "C2/m", "share_of_atoms": 0.093, "formation_energy_eV_per_atom": -0.028, "structure_is_from": "the Materials Project"}], "energy_above_that_mixture_meV_per_atom": 60}, "structure": {"cell": {"a": 5.416, "c": 9.487}, "sites": [["Bi", "2b", 0, 0, 0], ["In", "2c", "1/3", "2/3", 0.25], ["Ir", "2d", "2/3", "1/3", 0.25], ["O", "12i", 0.0308, 0.3784, 0.6357]], "relaxed_in": "r²SCAN", "before_relaxation": {"source": "a calculated one from the Alexandria database", "space_group": "P-31c", "cell": {"a": 5.491, "c": 9.441}, "sites": [["Bi", "2b", 0, 0, 0], ["In", "2c", "1/3", "2/3", 0.25], ["Ir", "2d", "2/3", "1/3", 0.25], ["O", "12i", 0.0309, 0.3775, 0.6341]]}}, "notes_on_the_results": {"notes": ["The states at the Fermi level are averaged over about 0.1 eV. Its bands overlap so little that this average may be what gives it most of them, so they and the Sommerfeld coefficient are only rough.", "Through its 6 O, Bi shares corners with 6 In and 6 Ir. Through its 6 O, In shares edges with 3 Ir, and corners with 6 Bi. Through its 6 O, Ir shares edges with 3 In, and corners with 6 Bi.", "The formation energy is relative to rhombohedral Bi, tetragonal In, fcc Ir and O₂ molecules.", "A non-collinear magnetic order, of which none was calculated, is likely to be lower.", "Any gap is under 0.05 eV, as the valence and conduction bands touch or nearly do.", "With spin–orbit coupling it has no gap, as the valence and conduction bands overlap by at least 0.12 eV. Without it there is none, as they touch."]}, "run_times": {"relaxation_and_ground_state": ["The learned potential PET-MAD, first guess at the structure, which DFT may not use (18 atoms): 13 s on 4 vCPUs (Intel Xeon).", "r²SCAN single point, 4 runs (18 atoms): from 11 s (48 k-points, spin-polarised) to 28 s (144 k-points, spin-polarised, light settings) on 4 vCPUs (AMD EPYC), summing to 71 s.", "r²SCAN single point, 7 runs (spin-polarised): from 14 s (36 atoms, 72 k-points, light settings) to 70 s (36 atoms, 180 k-points) on 16 vCPUs (AMD EPYC), summing to 4.1 min.", "r²SCAN relaxation, 2 runs (spin-polarised, 6 steps): 14 s (18 atoms, 196 k-points) and 50 s (36 atoms, 90 k-points) on 16 vCPUs (AMD EPYC).", "r²SCAN single point with band energies, 3 runs (36 atoms, 180 k-points, spin-polarised): from 74 s (bands at 22 k-points) to 1.8 min (bands at 136 k-points) on 16 vCPUs (AMD EPYC), summing to 4.8 min.", "r²SCAN single point with density of states (36 atoms, 45 k-points, 360-point k-mesh for the density of states, spin-polarised): 3.4 min on 16 vCPUs (AMD EPYC).", "r²SCAN+SOC single point with density of states (36 atoms, 45 k-points, 360-point k-mesh for the density of states): 21 min on 16 vCPUs (AMD EPYC).", "r²SCAN+SOC single point with band energies (36 atoms, 45 k-points, bands at 15 k-points): 8.0 min on 16 vCPUs (AMD EPYC).", "Together these used 11 vCPU-hours."]}}